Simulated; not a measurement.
{"material": "amorphous SiO₂/largely crystalline HfO₂ with an oxide layer of Tc", "family": "dipole layers between amorphous silica and largely crystalline hafnia", "design": {"dopant": "Tc", "codopant": null, "share": 50}, "added_cations_1e14_per_cm2": {"Tc": 7.26}, "method": "Learned potentials made this structure. NEP89 quenched the two films, and PET-MAD relaxed them, and then, with every mass set to 25 u, melted the middle of the stack at 5000 K, held it at 3200 K for 4.5 ps, cooled it to 1400 K in 9 ps and then to 100 K, and relaxed it. r²SCAN at 500 eV (PAW, Γ point, dipole correction) then relaxed it for up to 12 steps, towards 0.12 eV/Å. Atoms tagged 0 stayed where the potentials put them, and those tagged 2 moved as one body. The undoped stacks' and crystalline oxides' values were calculated beforehand in the DFT code, with the same PAW files. A threshold shift is the vacuum step of a blank, which is the same stack with a layer of HfO₂, less this stack's. In trials with Tc alone, no chain of bonds joined the silica to the hafnia in 8 of 11 cells. The shift of such a cell is that of two separate faces with the oxide between them, and not of a bonded gate stack.", "check_against_measurements": "This method missed its check: for six elements, differences between mean shifts were 0.32 V off, where 0.25 was allowed and predicting no change gives 0.44. That supports a large change's direction, and not its size. The other quantities are unchecked. No measured shift was compared for Tc.", "limits": "There is no silicon channel, gate metal or fixed charge, and the layer was put at the interface by hand. The potentials have no explicit long-range electrostatics. PET-MAD's energies favour large dipoles more than r²SCAN's do, so it probably exaggerates differences between layers. The slab's free faces can set its gap. The melt's height is fixed by an assumed volume for each oxide, which the added thickness mostly repeats.", "note": "This is one small glass. Its step scatters from glass to glass by 0.6 to 1.2 V, depending on the layer, so only the mean of many is a prediction. A state's shares are as the DFT code divides it among the atoms, and another division would give other shares.", "zero_of_the_shifts": "The blank only adds HfO₂ to HfO₂, which should shift nothing, yet its vacuum step lies 0.26 ± 0.05 V from that of the stack with no layer, for an unknown cause. So the zero of these shifts is unsure by about that much, and those from the blank were mostly more negative than the measured ones.", "left_out_of_the_mean_because": "the gap was under 0.2 eV", "r2SCAN": {"vacuum_step_hafnia_less_silica_eV": 0.028, "slab_gap_eV": 0.183, "highest_filled_state_shares": {"O": 0.95, "Si": 0.0, "Hf": 0.05, "Tc": 0.0}, "lowest_empty_state_shares": {"O": 0.47, "Si": 0.01, "Hf": 0.0, "Tc": 0.51}, "threshold_shift_V": -1.972, "largest_force_left_eV_per_angstrom": 0.116, "dopants": {"Tc": {"effective_coordination_number": 3.87, "oxygen_bond_angstrom": 1.715, "share_of_its_oxygens_on_Si": 0.13, "share_of_its_oxygens_on_Hf": 0.26}}, "Si_O_Si_bridges": 46, "oxygens_on_one_Si": 4, "O_O_bonds": 0}, "structure_from_the_learned_potentials": {"cell_angstrom": [10.5, 10.5, 33.0], "elements": "O O O O O Si Si O Si Si Si Si O O O O O O Si O O O Si O Si Si O Si Si O O O O O O Si O O O O Si O O O O Si Si Si O O O Si Si Si O O O O O O O Si O O O Si O O Si Si O O Hf Hf O Hf Hf O Hf O O O O O Hf O O O O Hf O O Hf Hf Hf Hf Hf O Hf O O Hf Hf O O O O O O O O Hf O O Hf O Hf O O O O O Hf O O Hf O O O O O Hf O O O O Hf O Hf O O O Hf O Tc O O O Tc Tc Tc O O O O O O O O O O O Tc O O O O O Tc O O O O O Tc O Tc O O O", "tags": "111000101010110100111100010011000101110011101011010100111101110001110000212121122211121111122121111122212111222222222221211111122122211121121222111111111111111111111111111111111111", "positions_angstrom": [[9.964, 9.01, 13.182], [1.332, 8.008, 9.927], [9.458, 9.066, 10.679], [3.056, 2.138, 5.591], [9.836, 2.84, 7.884], [6.588, 8.017, 8.841], [9.485, 8.035, 11.968], [6.633, 6.939, 7.637], [2.501, 9.113, 10.21], [5.746, 5.693, 7.149], [5.942, 3.564, 11.642], [9.728, 3.36, 6.33], [7.748, 0.506, 10.446], [4.08, 1.243, 13.82], [7.892, 8.933, 8.686], [1.95, 10.308, 11.123], [4.562, 0.267, 6.759], [6.863, 2.815, 7.824], [6.633, 6.652, 11.697], [2.405, 2.255, 11.984], [7.019, 2.467, 12.144], [6.451, 7.26, 10.227], [1.737, 2.535, 6.425], [1.404, 1.349, 7.501], [3.181, 6.99, 7.004], [1.831, 6.524, 9.509], [0.522, 5.616, 8.833], [4.098, 9.515, 7.625], [9.735, 0.096, 13.35], [3.989, 9.126, 13.539], [2.936, 9.624, 8.777], [5.341, 8.984, 8.514], [10.031, 4.957, 6.455], [0.111, 1.068, 12.422], [1.696, 6.51, 6.603], [1.296, 1.257, 11.354], [3.697, 8.407, 11.029], [2.625, 7.01, 13.006], [3.284, 7.019, 8.639], [5.412, 4.876, 8.51], [4.953, 10.407, 13.646], [0.623, 1.765, 9.973], [6.644, 5.024, 11.63], [1.871, 3.975, 7.194], [4.627, 3.554, 12.596], [6.883, 3.196, 6.229], [1.485, 6.1, 12.29], [3.458, 2.593, 13.183], [3.531, 8.483, 6.502], [1.159, 4.835, 13.235], [0.426, 2.668, 5.469], [3.92, 7.865, 12.535], [5.512, 3.273, 8.624], [0.095, 1.511, 8.457], [0.077, 6.845, 11.969], [8.032, 7.321, 12.23], [2.154, 5.674, 10.85], [8.791, 0.415, 19.948], [6.562, 4.777, 6.1], [5.814, 0.078, 12.267], [8.192, 0.397, 13.094], [8.689, 9.998, 9.561], [9.449, 0.382, 8.359], [4.343, 6.039, 6.424], [8.344, 2.953, 5.622], [7.192, 0.875, 11.93], [5.487, 2.972, 10.194], [5.321, 7.057, 12.555], [0.892, 5.282, 7.295], [4.426, 1.811, 6.382], [4.299, 2.592, 7.805], [5.72, 2.302, 5.534], [7.332, 1.78, 27.101], [0.333, 2.853, 23.325], [2.079, 0.636, 27.52], [0.321, 8.142, 23.438], [3.831, 1.787, 27.1], [5.592, 9.396, 23.853], [9.077, 0.208, 22.157], [2.076, 5.89, 27.528], [0.328, 3.04, 25.522], [9.079, 8.33, 27.47], [5.566, 6.891, 23.733], [0.336, 1.42, 21.813], [3.826, 2.675, 23.426], [5.584, 0.636, 27.524], [2.439, 10.369, 20.003], [3.936, 6.511, 21.894], [3.946, 10.121, 17.704], [7.322, 2.708, 23.42], [9.119, 1.662, 23.625], [0.326, 5.565, 25.713], [3.827, 7.04, 27.098], [2.059, 0.192, 22.134], [9.08, 9.698, 25.991], [5.571, 5.397, 22.298], [7.325, 8.004, 23.364], [5.616, 4.15, 23.905], [8.896, 5.343, 22.054], [9.219, 6.887, 23.368], [9.077, 5.888, 27.531], [0.328, 1.783, 27.101], [5.58, 9.701, 25.995], [5.585, 1.61, 23.7], [5.579, 5.892, 27.527], [1.88, 6.874, 23.239], [3.842, 9.301, 21.936], [2.025, 1.655, 23.636], [7.331, 0.315, 25.703], [5.578, 3.078, 27.475], [9.08, 3.075, 27.483], [2.078, 9.704, 25.992], [2.076, 8.331, 27.464], [0.328, 8.291, 25.511], [7.33, 7.037, 27.1], [0.328, 0.318, 25.705], [9.078, 4.447, 26.008], [7.338, 3.038, 25.522], [5.575, 8.332, 27.47], [3.928, 4.017, 21.939], [3.83, 8.292, 25.512], [2.1, 4.182, 23.786], [2.296, 5.25, 21.956], [7.276, 4.025, 21.87], [0.236, 5.918, 18.285], [5.599, 0.138, 22.199], [1.795, 6.766, 20.463], [7.334, 8.287, 25.514], [3.828, 5.564, 25.715], [7.312, 1.319, 21.912], [3.832, 0.318, 25.708], [5.579, 4.452, 26.005], [2.081, 3.077, 27.475], [7.362, 9.354, 21.931], [9.031, 4.192, 23.809], [7.212, 6.544, 21.892], [0.327, 7.039, 27.097], [2.031, 3.865, 16.932], [3.798, 7.959, 23.36], [9.078, 0.631, 27.521], [9.08, 9.442, 23.866], [7.331, 5.564, 25.714], [2.076, 4.45, 26.004], [3.831, 3.04, 25.518], [8.176, 1.305, 18.592], [3.836, 2.434, 18.58], [10.114, 0.546, 14.859], [6.206, 8.483, 17.432], [2.331, 3.195, 18.559], [6.686, 8.692, 15.838], [6.906, 4.227, 19.231], [3.827, 1.283, 21.927], [8.366, 8.829, 15.75], [3.988, 8.051, 19.386], [9.836, 0.03, 17.61], [9.129, 2.539, 17.954], [2.072, 9.423, 23.849], [0.898, 8.765, 16.076], [0.303, 9.376, 21.88], [6.889, 2.409, 19.402], [6.732, 4.52, 17.599], [1.557, 6.012, 15.56], [0.384, 7.068, 19.512], [7.272, 0.493, 17.425], [1.145, 2.085, 18.956], [1.804, 0.789, 16.582], [2.333, 4.377, 19.822], [5.894, 10.138, 14.954], [3.944, 9.727, 19.337], [6.254, 7.287, 15.036], [5.617, 5.055, 19.995], [0.482, 8.602, 18.842], [9.579, 6.917, 20.661], [8.414, 4.873, 19.696], [0.439, 10.35, 16.325], [5.404, 10.434, 20.038], [1.39, 4.423, 15.088], [10.371, 3.785, 15.346], [0.298, 4.44, 21.879], [2.774, 3.313, 14.466]]}, "structure_after_r2SCAN": {"cell_angstrom": [10.5, 10.5, 33.0], "elements": "O O O O O Si Si O Si Si Si Si O O O O O O Si O O O Si O Si Si O Si Si O O O O O O Si O O O O Si O O O O Si Si Si O O O Si Si Si O O O O O O O Si O O O Si O O Si Si O O Hf Hf O Hf Hf O Hf O O O O O Hf O O O O Hf O O Hf Hf Hf Hf Hf O Hf O O Hf Hf O O O O O O O O Hf O O Hf O Hf O O O O O Hf O O Hf O O O O O Hf O O O O Hf O Hf O O O Hf O Tc O O O Tc Tc Tc O O O O O O O O O O O Tc O O O O O Tc O O O O O Tc O Tc O O O", "tags": "111000101010110100111100010011000101110011101011010100111101110001110000212121122211121111122121111122212111222222222221211111122122211121121222111111111111111111111111111111111111", "positions_angstrom": [[9.966, 9.041, 13.19], [1.366, 8.014, 9.954], [9.484, 9.064, 10.668], [3.056, 2.138, 5.591], [9.836, 2.84, 7.884], [6.588, 8.017, 8.841], [9.506, 8.058, 11.975], [6.633, 6.939, 7.637], [2.533, 9.127, 10.225], [5.746, 5.693, 7.149], [5.957, 3.579, 11.633], [9.728, 3.36, 6.33], [7.78, 0.504, 10.474], [4.053, 1.267, 13.782], [7.892, 8.933, 8.686], [1.989, 10.338, 11.118], [4.562, 0.267, 6.759], [6.863, 2.815, 7.824], [6.656, 6.664, 11.699], [2.408, 2.308, 11.959], [7.051, 2.498, 12.128], [6.457, 7.273, 10.231], [1.737, 2.535, 6.425], [1.404, 1.349, 7.501], [3.181, 6.99, 7.004], [1.838, 6.526, 9.518], [0.522, 5.616, 8.833], [4.098, 9.515, 7.625], [9.78, 0.132, 13.377], [4.076, 9.146, 13.57], [2.936, 9.624, 8.777], [5.341, 8.984, 8.514], [10.031, 4.957, 6.455], [0.134, 1.074, 12.402], [1.696, 6.51, 6.603], [1.318, 1.282, 11.343], [3.749, 8.451, 11.04], [2.659, 7.071, 12.994], [3.284, 7.019, 8.639], [5.412, 4.876, 8.51], [4.984, 10.467, 13.675], [0.631, 1.774, 9.963], [6.66, 5.038, 11.614], [1.871, 3.975, 7.194], [4.644, 3.574, 12.584], [6.883, 3.196, 6.229], [1.522, 6.141, 12.303], [3.457, 2.632, 13.164], [3.531, 8.483, 6.502], [1.22, 4.899, 13.282], [0.426, 2.668, 5.469], [3.972, 7.906, 12.548], [5.512, 3.273, 8.624], [0.095, 1.511, 8.457], [0.112, 6.881, 11.984], [8.059, 7.328, 12.22], [2.167, 5.684, 10.861], [8.858, 0.533, 19.976], [6.562, 4.777, 6.1], [5.865, 0.111, 12.306], [8.239, 0.466, 13.138], [8.697, 9.995, 9.564], [9.449, 0.382, 8.359], [4.343, 6.039, 6.424], [8.344, 2.953, 5.622], [7.24, 0.903, 11.958], [5.495, 2.971, 10.191], [5.354, 7.069, 12.569], [0.892, 5.282, 7.295], [4.426, 1.811, 6.382], [4.299, 2.592, 7.805], [5.72, 2.302, 5.534], [7.437, 1.907, 27.211], [0.437, 2.986, 23.433], [2.184, 0.764, 27.63], [0.439, 8.299, 23.557], [3.936, 1.914, 27.21], [5.689, 9.531, 23.939], [9.187, 0.345, 22.301], [2.181, 6.017, 27.638], [0.433, 3.167, 25.632], [9.184, 8.457, 27.58], [5.682, 7.034, 23.848], [0.426, 1.577, 21.912], [3.934, 2.824, 23.526], [5.688, 0.763, 27.634], [2.545, 10.557, 20.086], [4.04, 6.676, 22.018], [4.037, 10.325, 17.776], [7.425, 2.849, 23.517], [9.225, 1.796, 23.751], [0.431, 5.692, 25.824], [3.931, 7.167, 27.208], [2.169, 0.343, 22.24], [9.184, 9.825, 26.102], [5.667, 5.559, 22.425], [7.44, 8.143, 23.474], [5.726, 4.276, 23.998], [9.01, 5.485, 22.161], [9.356, 7.032, 23.434], [9.181, 6.015, 27.641], [0.433, 1.91, 27.211], [5.685, 9.828, 26.105], [5.695, 1.743, 23.781], [5.683, 6.019, 27.638], [1.987, 7.022, 23.375], [3.946, 9.458, 22.021], [2.129, 1.797, 23.731], [7.436, 0.442, 25.813], [5.683, 3.205, 27.585], [9.185, 3.202, 27.594], [2.183, 9.831, 26.102], [2.18, 8.458, 27.574], [0.433, 8.418, 25.621], [7.434, 7.164, 27.21], [0.433, 0.445, 25.816], [9.183, 4.574, 26.119], [7.443, 3.165, 25.632], [5.68, 8.46, 27.58], [4.004, 4.181, 22.037], [3.934, 8.419, 25.622], [2.195, 4.322, 23.9], [2.385, 5.429, 22.125], [7.369, 4.158, 21.923], [0.374, 6.019, 18.392], [5.703, 0.282, 22.294], [1.857, 6.911, 20.604], [7.438, 8.414, 25.624], [3.933, 5.691, 25.825], [7.441, 1.463, 22.003], [3.937, 0.445, 25.818], [5.684, 4.579, 26.116], [2.186, 3.205, 27.586], [7.474, 9.494, 22.039], [9.122, 4.328, 23.886], [7.326, 6.68, 22.011], [0.432, 7.166, 27.208], [2.208, 4.052, 16.882], [3.918, 8.129, 23.47], [9.182, 0.758, 27.632], [9.189, 9.576, 23.971], [7.436, 5.691, 25.824], [2.181, 4.578, 26.114], [3.936, 3.167, 25.628], [8.235, 1.475, 18.691], [4.001, 2.637, 18.592], [10.226, 0.608, 14.862], [6.362, 8.662, 17.49], [2.504, 3.401, 18.578], [6.801, 8.917, 15.896], [7.022, 4.4, 19.401], [3.935, 1.447, 22.019], [8.476, 9.113, 15.784], [4.033, 8.217, 19.42], [9.99, 0.203, 17.658], [9.26, 2.666, 18.092], [2.187, 9.57, 23.946], [1.131, 8.974, 16.196], [0.412, 9.523, 21.986], [6.956, 2.548, 19.525], [6.846, 4.646, 17.759], [1.6, 6.163, 15.505], [0.476, 7.199, 19.603], [7.399, 0.674, 17.466], [1.326, 2.309, 19.022], [1.887, 1.07, 16.572], [2.546, 4.602, 19.787], [5.917, 10.309, 15.01], [4.03, 9.895, 19.404], [6.413, 7.514, 15.068], [5.726, 5.247, 20.117], [0.564, 8.719, 18.903], [9.637, 7.071, 20.707], [8.553, 5.004, 19.822], [0.579, 10.539, 16.372], [5.504, 10.568, 20.112], [1.494, 4.535, 15.163], [10.453, 3.968, 15.423], [0.418, 4.59, 21.959], [2.775, 3.347, 14.456]]}, "run_times": ["melt and quench of 2 cells with the learned potential PET-MAD, 64 runs (180 atoms): 2,883 to 8,793 s each on 4 vCPUs (AMD EPYC, Intel Xeon).", "r²SCAN relaxation, 114 runs (180 atoms): 167 to 1,161 s each on 16 vCPUs (AMD EPYC, Intel Xeon).", "HSE06 single point, 4 runs (180 atoms): 916 to 1,909 s each on 16 vCPUs (AMD EPYC, Intel Xeon).", "r²SCAN relaxation (180 atoms): 895 s on 16 vCPUs (AMD EPYC)."]}